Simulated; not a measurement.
{"formula": "TbCrO4", "space_group": "I4_1/a", "property": "relaxed structure and formation energy", "method": {"name": "r²SCAN+U (U = 1 eV on Cr)", "program": "our DFT code", "known_error": "On oxides and halides with a U in our tests, it missed measured formation enthalpies by 0.03 eV per atom and volumes by 1% on average. Its competing phases and elements may have used any of our builds. Put on one zero, their energies agreed within 0.13 meV per atom in nine of ten, but about one magnetic run in fifty ended in another state."}, "notes": ["A learned potential took the relaxation's first steps, and DFT finished it. No distortion of lower symmetry was looked for, except any that an order of spins or orbitals brings, so the crystal may be unstable against one.", "The hull is built from a list of measured and predicted phases of these elements, in the same method. Most of those were relaxed by a learned potential and then loosely by DFT, which in a few left the potential's cell as it was.", "The energies of the metals with a U, and of O₂, F₂ and Cl₂, each have a shift that is fitted to measured formation enthalpies.", "The formation energy is relative to hcp Tb (taken without spin, though weak 5d moments would lower that metal by about 20 meV per atom in r²SCAN with 4f frozen), Cr's fitted energy and O₂'s fitted energy.", "A real form can lie above another if it is made at high pressure or temperature. DFT can also misrank two forms, as r²SCAN puts rutile above anatase, and hcp Co above bcc.", "Tb is calculated as trivalent, with its 4f electrons held in the core, so their moment and levels are left out. Its PAW file is pslibrary's, regenerated with an added f projector that was set by agreement with VASP.", "Holding 4f in the core leaves false steps in formation energy from one lanthanide to the next. In our tests against measurement, and relative to La₂O₃, the sesquioxides in plain r²SCAN are bound too weakly by 0.4 eV for each Pr, 0.25 for Nd and 0.1 for Sm, and too strongly by up to 0.1 for Tb to Er and 0.2 for Tm. Gd's and Lu's, with 4f in the valence, are 0.15 and 0.2 too weak on that scale. The steps are smaller in alloys. The energy above the hull mostly cancels these steps. A frozen 4f shell overstates the lanthanides' contraction. In our r²SCAN tests against measured cells, insulators' volumes were typically 2% too large with Pr or Nd and 1 to 2% too small with Dy to Tm, against 0.5% too large with Y, La or Lu. Tb's filled 4f level can really lie above the anions' bands, and narrow the gap greatly. Tb₂O₃'s measured optical gap is 3.8 eV (quoted by Gillen et al., arXiv:1208.0503), while in our test HSE06 gave 5.1 with Tb's 4f shell frozen.", "r²SCAN+U can choose the wrong magnetic order, or give one to a crystal that really has none."], "caution": "Some of these results are doubtful; see the notes after them.", "values": {"formation_energy_eV_per_atom": -2.798, "energy_above_hull_meV_per_atom": 10, "band_gap_eV": 0.47, "gap_is_direct": false, "least_direct_gap_eV": 0.85, "density_g_per_cm3": 6.43, "volume_Å3_per_atom": 11.82, "magnetic_order_without_4f_moments": "antiferromagnetic", "kind_of_order_is_decided_in_this_method": false, "net_moment_without_4f_moments_μB_per_formula_unit": 0.0, "dimensions_of_bonding": 3, "is_polar": false, "nearest_neighbours_Å": {"Cr–O": 1.71, "Tb–O": 2.34}, "neighbours": {"Tb": "8 O (4 at 2.34 and 4 at 2.41 Å) [TbO₈ triangular dodecahedron]", "Cr": "4 O at 1.71 Å [CrO₄ tetrahedron, angles 105 to 119°]", "O": "1 Cr at 1.71 Å and 2 Tb at 2.34 and 2.41 Å"}, "shortest_distances_of_other_pairs_Å": {"Tb–Cr": 3.55, "Tb–Tb": 3.77, "Cr–Cr": 3.77}, "lowest_mixture_of_other_formulas": [{"formula": "Tb2Cr3O12", "space_group": "Fddd", "share_of_atoms": 0.472, "formation_energy_eV_per_atom": -2.412, "structure_is_by_analogy": true}, {"formula": "TbCrO3", "space_group": "Pnma", "share_of_atoms": 0.278, "formation_energy_eV_per_atom": -3.246, "structure_is_from": "the Materials Project"}, {"formula": "Tb2CrO6", "space_group": "C2/c", "share_of_atoms": 0.25, "formation_energy_eV_per_atom": -3.017, "structure_is_by_analogy": true}], "energy_above_that_mixture_meV_per_atom": -3}, "measured": ["The measured magnetic order is antiferromagnetic, of both Tb and Cr, k = (0, 0, 0), at 2 K, by neutron diffraction (Pascual et al., Physical Review B, 2010). The calculation holds the 4f electrons of Tb in the core, and so leaves out their moments.", "The measured ordered moment of its Tb atoms is 8.97 μB, at 2 K, by neutron diffraction, on a powder (Climent Pascual et al., Physical Review B, 2010). The calculation holds the 4f electrons of Tb in the core, and so leaves out their moments.", "The measured Néel temperature is 29 K, by heat capacity and neutron diffraction (Pascual et al., Physical Review B, 2010). The calculation holds the 4f electrons of Tb in the core, and so leaves out their moments.", "The measured direction of the moments is along c, at 2 K, by neutron diffraction, on a powder (Climent Pascual et al., Physical Review B, 2010). The calculation holds the 4f electrons of Tb in the core, and so leaves out their moments.", "A real order can be non-collinear, or repeat over a longer distance than any of the few arrangements that are calculated.", "Measured on TbCrO4 (I41/amd): volume 13.44 Å³/atom (diffraction).", "Measured on TbCrO4 (I41/amd): volume 13.48 Å³/atom (diffraction)."], "structure": {"origin_choice": 2, "cell": {"a": 5.014, "c": 11.286}, "sites": [["Tb", "4a", 0, 0.25, 0.125], ["Cr", "4b", 0, 0.25, 0.625], ["O", "16f", 0.1412, 0.0065, 0.2977]], "relaxed_in": "r²SCAN+U (U = 1 eV on Cr)", "before_relaxation": {"source": "a calculated one from the Materials Project", "space_group": "I4_1/a", "origin_choice": 2, "cell": {"a": 5.086, "c": 11.357}, "sites": [["Tb", "4a", 0, 0.25, 0.125], ["Cr", "4b", 0, 0.25, 0.625], ["O", "16f", 0.1446, 0.0082, 0.2982]]}}, "notes_on_the_results": {"notes": ["Through its 8 O, Tb shares edges with 4 Tb, and corners with 8 Cr. Through its 4 O, Cr shares corners with 8 Tb.", "The crystal lies 10 meV per atom above another structure of this formula, a measured one (COD 1008092) in space group I4_1/amd. That structure has a formation energy of −2.808 eV per atom and 13.3 Å³ per atom, and is listed with 12 atoms in its primitive cell. On its own mesh of k-points, that structure's gap is 0.4 eV in r²SCAN+U (a full calculation may find another magnetic order, and a gap that differs by about 1 eV).", "The relaxed crystal is itself among the listed phases, one from the Materials Project, and the Materials Project or the COD lists a sample in its space group.", "The magnetic order is undecided, since the lowest states are too close to rank with confidence.", "The gap depends on the order: in r²SCAN+U and on the same k-points, another state, with a net moment of 1.0 μB per formula unit, has a gap that is 0.23 eV narrower.", "Occupations of the d shells' natural orbitals, out of 1 for each spin, with U = 1 eV on Cr: Cr, majority 0.97, 0.45, 0.42, 0.38 × 2 and minority 0.39, 0.35 × 2, 0.33, 0.24.", "The electrons with a U may settle in several states, and this is the lowest that a search found in this cell.", "The band gap is indirect, from a point near k = (0.07, 0.48, 0) to the zone-boundary point k = (0, 0, 1). The least direct gap lies at the zone-boundary point k = (0, 0, 1). Here k is in the reciprocal axes of the conventional cell.", "In our tests on oxides of tetravalent or pentavalent Cr, so narrow a gap in r²SCAN with a U was typically a quarter of HSE06's. So it may be several times too narrow, though the only one that we could set against measurement was too wide."]}, "run_times": {"relaxation_and_ground_state": ["The learned potential PET-OMat, first guess at the structure, which DFT may not use (12 atoms): 8 s on 4 vCPUs (Intel Xeon).", "Our DFT code, r²SCAN+U single point, 12 runs (12 atoms): from 6 s (128 k-points, light settings) to 22 s (256 k-points, spin-polarised) on 4 vCPUs (AMD EPYC), summing to 2.3 min.", "Our DFT code, r²SCAN+U single point, 7 runs (24 atoms, spin-polarised, light settings): from 13 s (64 k-points) to 26 s (128 k-points) on 16 vCPUs (AMD EPYC), summing to 2.2 min.", "Our DFT code, r²SCAN+U search for the lowest filling of the orbitals, 2 runs (12 atoms, 16 k-points, spin-polarised, light settings): 7 to 22 s each on 4 vCPUs (AMD EPYC).", "Our DFT code, r²SCAN+U relaxation (12 atoms, 128 k-points, spin-polarised, 6 steps): 13 s on 16 vCPUs (AMD EPYC).", "Our DFT code, r²SCAN+U single point with band energies, 2 runs (12 atoms, 256 k-points, spin-polarised): 11 s (bands at 18 k-points) and 23 s (bands at 143 k-points) on 16 vCPUs.", "Together these used 60 vCPU-minutes."]}}